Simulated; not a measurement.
{"formula": "InAlRuO6", "space_group": "P-31c", "property": "electric field gradients and quadrupole couplings", "method": {"name": "r²SCAN", "program": "dft", "known_error": "In our tests on 74 crystals, none a known magnet or with a U, 83 quadrupole couplings lay typically 10% from the measured ones, but small ones can be far off, and in four salts with nearly degenerate d orbitals Fe's Mössbauer splittings were mostly 1.6 to 3 times too large."}, "notes": ["The gradients are for atoms at rest. Vzz is the tensor's principal value of largest size. A coupling is the size of eQVzz/h, for the isotope's tabulated quadrupole moment Q (Stone, IAEA, INDC(NDS)-0833, 2021).", "Spin–orbit coupling is left out, which can move the gradients at and beside In. In our tests it moved some heavy elements' by next to nothing, and Bi's in Bi₂Se₃ by over half.", "The gradients are those of the magnetic state, whose order, uneven filling of the orbitals or slight distortion can give a site a gradient or an asymmetry that the structure's symmetry forbids. Where it makes a site's atoms differ, the largest is given. An NQR line leaves out the hyperfine field of that order, which would split it.", "The remaining notes are on the crystal's structure and ground state.", "Without a U, r²SCAN can turn an insulating oxide or halide with moments into a metal.", "r²SCAN can give a metal moments that are too large, or that the real one lacks, and can choose the wrong order."], "caution": "Some of these results are doubtful; see the notes after them.", "values": {"sites": {"In": {"Vzz_1e21_V_per_m2": -1.15, "asymmetry": 0.0, "isotope": "115In", "quadrupole_coupling_size_MHz": 21.4, "highest_NQR_line_MHz": 3.56}, "Al": {"Vzz_1e21_V_per_m2": 0.18, "asymmetry": 0.0, "Vzz_axis": "along c", "isotope": "27Al", "quadrupole_coupling_size_MHz": 0.629, "highest_NQR_line_MHz": 0.189}, "Ru": {"Vzz_1e21_V_per_m2": 3.14, "asymmetry": 0.0, "isotope": "101Ru", "quadrupole_coupling_size_MHz": 34.9, "highest_NQR_line_MHz": 10.5}, "O": {"Vzz_1e21_V_per_m2": 5.13, "asymmetry": 0.21, "isotope": "17O", "quadrupole_coupling_size_MHz": 3.18, "highest_NQR_line_MHz": 0.945}}}, "structure": {"cell": {"a": 4.969, "c": 9.088}, "sites": [["In", "2b", 0, 0, 0], ["Al", "2c", "1/3", "2/3", 0.25], ["Ru", "2d", "2/3", "1/3", 0.25], ["O", "12i", 0.0039, 0.3612, 0.137]], "relaxed_in": "r²SCAN", "starting_structure": "a calculated one from the Alexandria database"}, "ground_state": {"method": "r²SCAN", "program": "dft", "energy_above_hull_meV_per_atom": 50, "magnetic_order": "ferromagnetic"}, "notes_on_the_results": {"notes": ["By Löwdin's projections, Al's p orbital along the axis of Vzz holds 0.41 electrons, and the two across it 0.44 each on average. These counts move charge from anions to cations, so they compare only between sites with like neighbours, and to about 0.03 electron. In our tests an imbalance of under 0.2 electron followed the gradient poorly.", "At In, Ru and O, a coarser mesh of k-points may change the gradient by up to a quarter, or by 0.04 × 10²¹ V/m² where it is small.", "The remaining notes are on the crystal's structure and ground state.", "The Ru ions lie on a symmetry axis and, by a rough count from the net moment, may have their d level partly filled. Uniform strains that split it led to no clearly lower state, but no run started from a Jahn–Teller distortion that alternates from ion to ion. So r²SCAN could have missed a gap that needs such a distortion, or an order of the orbitals or charges.", "The ground state leaves out spin–orbit coupling, which is strong on Ru, and can change or remove the moments, and with them the order and any gap."]}, "run_times": {"this_property": ["r²SCAN single point with electric field gradients, 2 runs (18 atoms, spin-polarised): 20 s (600 k-points) and 34 s (1,183 k-points) on 16 vCPUs (AMD EPYC).", "r²SCAN single point (18 atoms, 768 k-points, spin-polarised): 34 s on 16 vCPUs (AMD EPYC).", "Together these used 23 vCPU-minutes."]}}